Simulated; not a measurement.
{"formula": "BaMg2Ge2", "space_group": "P4/nmm", "property": "orbital make-up of the electronic states", "method": {"name": "r²SCAN, with Löwdin's projections of the states", "program": "our DFT code", "known_error": "In our tests on 61 crystals, our DFT code and VASP agreed within 0.05 eV on a centre and 1 point on a share nine times in ten, but another choice of orbitals often changes a share by 10 to 60% of itself, and typically moves a centre by 0.1 eV, or by 0.3 for an early metal's d and 0.7 for a metal's p."}, "notes": ["Our DFT code projects the states on free atoms' orbitals, made orthogonal by Löwdin's method, and our own script averages over energy, so counts and shares are approximate.", "A shell's centre is the mean energy of the middle 80% of its filled states, over all its element's atoms, and its marks are the means around their 10% and 90% points. Its count includes its share of the bonds, so a formally empty shell has one too.", "Energies are from the Fermi level, and states are counted down to −17 eV. A shell may have gaps between its marks, so its centre is a mean and needn't be a level. Weight in a distant band can pull a mark far out, and the centre too.", "Densities of states are of both spins, and are converged to about 5%, except beside narrow peaks and in dips. Those at the Fermi level are averaged over about 0.1 eV, so beside a steep edge they take in its tail.", "The rest of the states lies in shells that aren't named, such as most elements' outer s, or in no orbital, as between the atoms. Most metals' empty p shells aren't projected on, so their neighbours' counts and shares take in part of that weight.", "The empty d shell of Ba is projected on for the shares, and not for the counts.", "The d shell of Ba is wide enough to take in part of the neighbours' states, so its weight at the Fermi level can be too high.", "These states are calculated without spin–orbit coupling, which would split Ba 5p."], "values": {"filled_shells": {"Ba 5p": {"electrons_per_atom": 6.0, "centre_eV": -13.49, "lower_mark_eV": -13.6, "upper_mark_eV": -13.1}, "Ge 4s": {"electrons_per_atom": 1.7, "centre_eV": -7.96, "lower_mark_eV": -9.2, "upper_mark_eV": -4.7}, "Ge 4p": {"electrons_per_atom": 4.0, "centre_eV": -1.77, "lower_mark_eV": -4.0, "upper_mark_eV": -0.5}}, "states_at_the_fermi_level_per_eV_per_atom": 0.25, "mean_states_per_eV_per_atom_in_ranges_from_the_fermi_level": {"−1.5 to 0 eV": 0.63, "−0.3 to 0 eV": 0.31, "0 to 0.3 eV": 0.22, "0 to 1.5 eV": 0.14}, "shares_at_the_fermi_level_percent": {"Ge 4p": 78, "Ba 5d": 12, "Ge 4s": 4, "the rest": 6}, "states_at_the_fermi_level_per_eV_per_atom_of_its_element": {"Ba 5d": 0.15, "Ge 4s": 0.027, "Ge 4p": 0.49}}, "structure": {"origin_choice": 2, "cell": {"a": 4.666, "c": 11.38}, "sites": [["Ba", "2c", 0.25, 0.25, 0.254], ["Mg", "2a", 0.75, 0.25, 0], ["Mg", "2c", 0.25, 0.25, 0.6295], ["Ge", "2b", 0.75, 0.25, 0.5], ["Ge", "2c", 0.25, 0.25, 0.8659]], "relaxed_in": "r²SCAN", "starting_structure": "a guess, made by putting other elements into another crystal's structure, and relaxing or resizing it with learned potentials"}, "ground_state": {"method": "r²SCAN", "program": "our DFT code", "energy_above_hull_meV_per_atom": 34, "magnetic_order": "none"}, "notes_on_the_results": {"notes": ["Within 1.5 eV of the Fermi level the density of states, per eV and atom and averaged over about 0.1 eV, is highest (0.97) at −1.15 eV. It stays above half of that from −1.63 to −0.43 eV, which reaches beyond those 1.5 eV. Within 1.5 eV of the Fermi level it is lowest (0.091) at +0.65 eV.", "The remaining notes are on the crystal's structure and ground state.", "The crystal lies 34 meV per atom above another structure of this formula, a measured one (COD 7222655) in space group I4/mmm."]}, "run_times": {"this_property": ["Our DFT code, r²SCAN single point with density of states, 2 runs (10 atoms, 192 k-points, 1,176-point k-mesh for the density of states): 20 to 26 s each on 16 vCPUs (Intel Xeon).", "Of these, the runs added for the analysis of the shells (methods run: r²SCAN) used 5.3 vCPU-minutes.", "Of these, the runs added for the analysis of the Fermi level (methods run: r²SCAN) used 6.9 vCPU-minutes.", "A calculation may also rest on runs that weren't added for it."]}}